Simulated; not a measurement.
{"formula": "Ge", "space_group": "Fd-3m", "property": "point defect", "of": {"defect": "Ru on Ge's site"}, "method": {"name": "HSE06 supercell at one k-point, with the atoms relaxed from where r²SCAN left them after a search in PBEsol, and corrected for its size, with r²SCAN's changes of energy in a larger supercell of 128 atoms", "program": "VASP 6.6.1, with our DFT code for the band gap and the permittivities, our DFT code for the step to the valence-band top, and pydefect 0.10.1 for the correction", "known_error": "Twelve levels of V to Ni in five semiconductors, none an oxide or halide, lay 0.2 eV too near the valence band on average and up to 0.75; those tests had no larger supercell, no relaxation in the hybrid and no 4d or 5d guest. This method failed a later check on impurities in Ge, which was that check's only host with a gap under 1 eV. It missed 9 of 19 measured levels, and we allowed at most a fifth. With each missed one put at a band edge, it was off by 31% of the gap on average, and a guess of mid-gap by 24%. That leaves out 11 more, which it hadn't settled or hadn't been run for. Any check of this hybrid's levels against measurement, here or in the notes, used r²SCAN's step from the supercell's highest filled level to the valence-band top. None was repeated with the hybrid's own step, which is used here. That step is calculated in our DFT code, and is taken to be the same in VASP."}, "notes": ["Each charge's spin was chosen at a k-point that splits degenerate levels, and in PBEsol unless another came close there, so a higher one may be the true one. Only the nearest neighbours are listed, so longer bonds may be left out."], "caution": "Some of these results are doubtful; see the notes after them.", "structure": {"origin_choice": 2, "cell": {"a": 5.673}, "sites": [["Ge", "8a", 0.125, 0.125, 0.125]], "relaxed_in": "r²SCAN", "starting_structure": "a measured one from the Crystallography Open Database"}, "values": {"host_band_gap_eV": 0.77, "stable_charges": [0, -1], "further_charges_may_be_stable": true, "transition_levels": [{"charges": "0/-1", "above_valence_band_eV": 0.57, "below_conduction_band_eV": 0.2}], "capture_of_a_carrier": {"charge_before": -1, "captures": "hole", "zero_phonon_line_eV": 0.57, "relaxation_energy_eV": 0.22, "mean_phonon_energy_meV": 22, "huang_rhys_factor": 10.2, "classical_barrier_to_nonradiative_capture_eV": 0.13, "emission_peak_if_radiative_eV": 0.34, "emission_width_at_300_K_eV": 0.26}}, "ground_state": {"method": "r²SCAN", "program": "our DFT code", "energy_above_hull_meV_per_atom": 0, "magnetic_order": "none"}, "notes_on_the_results": {"notes": ["Charges from 0 to −4 were calculated, in a supercell of 54 atoms whose images lie 12.0 Å apart. There, at one mean-value k-point, away from Γ, VASP relaxed 18 defect structures with PBEsol, and then, with r²SCAN, the best at each charge that the defect held. A relaxation stops, often at its first step in the second functional, once it is predicted to gain under 4 meV more in the first or 8 meV in the second, and that gain is counted. One that runs out of steps may have up to 50 meV left. The size correction (after Kumagai and Oba) uses a static permittivity of 17.5. Across a direct gap of only 0.37 eV that permittivity may be too large, and so the correction too small.", "VASP then relaxed the perfect cell and five of the defect's structures in HSE06, on the same lattice. The perfect cell's atoms hardly moved. The valence-band top is the perfect cell's highest level, moved by HSE06's own step from its k-point to the true top, and the gap of 0.8 eV is HSE06's by our DFT code. The step from the perfect cell's highest filled level to the valence-band top is 0.30 eV, by two HSE06 runs in our DFT code on r²SCAN's structures: the perfect supercell at its one k-point, and the crystal's own cell on a k-mesh. Having only one k-point shifts that level, usually downwards through the exact exchange, and counting the step from it cancels that error.", "With r²SCAN, VASP also relaxed the states that are stable or nearly so in a larger supercell, of 128 atoms whose images lie 16.0 Å apart, and corrected them likewise. That changed their energies by −0.02 eV at 0, +0.08 eV at −1 and +0.19 eV at −2. HSE06 wasn't run in that cell, and its energies at those charges are given the same changes. A still larger cell might move a level by up to as much again, either way.", "As the Fermi level rises through the gap, the defect's charge goes from 0 to −1. (0/−1) lies 0.57 eV above the valence-band top and 0.20 eV below the conduction-band bottom. No positive state was found to be stable in the gap.", "Counting from the valence-band top, the study from r²SCAN's energies, in the same gap, has (0/−1) at 0.53 eV.", "At a charge of −1, with one unpaired electron and 61% of the atoms' spin on one Ru, it has 4 Ge at 2.35 Å, where Ge had 4 Ge at 2.46 Å. At a charge of 0, it has 4 Ge at 2.38 Å, where Ge had 4 Ge at 2.46 Å.", "The defect's own relaxation in HSE06 gained 0.00 eV at 0, 0.00 eV at −1, 0.01 eV at −2, 0.01 eV at −3 and 0.01 eV at −4.", "At a charge of −1 the defect can capture a hole from the valence-band top, which frees 0.57 eV. The atoms then move, and give 0.22 eV to phonons, so the emission peaks at 0.34 eV. By the forces that set off that motion, the phonons' mean energy is 22 meV, and so the Huang–Rhys factor is 10. That makes the band 0.17 eV wide at half its height in the cold, and 0.26 eV at 300 K. The two states' parabolas cross 0.13 eV up, which is the classical barrier to capture without light. Any error in HSE06's gap passes into these energies. Stiff modes rule the phonons' mean energy, so the Huang–Rhys factor is a lower bound. This isn't the light of a transition within Ru's own d or f shells, which wasn't calculated. In our one test, HSE06 put the emission of C in GaN 0.6 eV too low.", "Where Ru has a partly filled d or f shell, its levels are less sure, since its starting structures and spins come from semilocal functionals, and a hybrid too can misplace such a shell. No run was made at a positive charge, since the search stops where PBEsol shows no level of the defect's own for more holes, so such a state isn't ruled out.", "The functionals r²SCAN, HSE06 and DD-RSH-CAM agree that this defect can turn negative (an acceptor level), and that it is stable at a charge of 0 and −1. A level counts here however deep it is, and needn't dope the crystal. Further charges may be stable in each. The one level that can be compared is (0/−1): r²SCAN, HSE06 and DD-RSH-CAM put it 70%, 74% and 80% of the way up their gaps, and differ by 10% of the gap. These results aren't independent: each hybrid starts from r²SCAN's structures and spins and tries no other charge, and r²SCAN takes HSE06's band edges.", "The remaining notes are on the crystal's structure and ground state.", "In r²SCAN, a gap as narrow as this crystal's is often half the real one, or less."]}, "run_times": {"this_property": ["Our DFT code, r²SCAN single point (2 atoms, 6×6×6 k-mesh): 4 s on 4 vCPUs (Intel Xeon).", "Our DFT code, HSE06 single point with band energies (2 atoms, 7×7×7 k-mesh, bands at 3 k-points): 10 s on 16 vCPUs (AMD EPYC).", "Our DFT code, r²SCAN single point with band energies (2 atoms, 7×7×7 k-mesh, bands at 4 k-points): 5 s on 4 vCPUs (Intel Xeon).", "Our DFT code, r²SCAN DFPT Γ-point phonons, permittivity and Born charges with their ground state (2 atoms, 9×9×9 k-mesh, further k-points of its own for the field's response): 20 s on 4 vCPUs (Intel Xeon).", "pydefect, finite-size charge corrections, 26 runs: 1 to 4 s each on 4 vCPUs, summing to 64 s.", "Our DFT code, HSE06 single point of the perfect supercell for the step to the valence-band top (54 atoms, 1 k-point): 22 s on 16 vCPUs (Intel Xeon).", "Our DFT code, HSE06 single point with band edges for the step to the valence-band top (2 atoms, 576 k-points): 7 s on 16 vCPUs (Intel Xeon).", "Its runs, timed or not, include those on the perfect crystal, and the semilocal search for the defect's structures."]}}